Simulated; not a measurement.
{"step": "Ir(CH2CHCH2)2* + H* → Ir(CH2CHCH2)* + CH3CHCH2*", "face": "IrAl(110)", "about": "Part of a network of reactions for the thermal atomic layer deposition of IrAl on itself. The slab was cut from the crystal at rev-vdW-DF2's lattice (a = 3.006 Å), and is 6.5 Å thick, with its lowest 50% of atoms held and Al and Ir outermost. In rev-vdW-DF2 it had the lowest surface energy, by only 1 to 3%, of 8 endings of 5 low-index faces that aren't polar, each in its smallest cell, at chemical potentials midway between those of the film's equilibria with its two neighbouring solids. In rev-vdW-DF2's tests of this slab with Cl, CO and an adatom, a finer k-mesh than the energies' moved an energy of adsorption by up to 0.04 eV (2.2%), a wider cell (where the site was the same) by 0.02 eV (1.0%), and more held layers by 0.08 eV (4.1%), where the percentages are of those energies' mean size.", "method": "Plane-wave PAW DFT in our DFT code. rev-vdW-DF2 made the structures and vibrations, from starts that learned potentials proposed, and r²SCAN+rVV10, optB88-vdW and RPBE are single points on those structures. optB88-vdW is close kin to rev-vdW-DF2, so their agreement shows little, and RPBE has no dispersion, so it binds large fragments too weakly. A star marks what is adsorbed. Each fragment is alone in its cell on a clean face, where a film that grows is crowded and rough. Energies are electronic, with no zero-point energy unless they say so. The slab is Al32Ir32, with its lowest 32 atoms held, in a cell of 1.02 nm² by 25 Å, with a dipole correction. Its k-mesh is 2×2 shifted for structures and 3×3 for energies, which are extrapolated from a Gaussian smearing of 0.2 eV. Each energy had a search for lower electronic states. rev-vdW-DF2's also tested for a magnet, and the other methods have spin only where it found one. Wavenumbers are with the slab held still, so by the reduced mass the stretch of a bond to one of its atoms is too low, by up to about half where that atom is much the lighter. Reactants and products are each at their lowest found, and apart, from runs that aren't among those timed here. Atoms count as bonded within 1.22 times the sum of their covalent radii plus 0.1 Å, and hollows of different stacking aren't told apart.", "search": "The learned potential PET-MAD began 32 scans, and refined the lowest, which it also tried at 24 other places. Another learned potential climbed from 32 copies of the lowest tops. A second search began from a low pose of Ir(CH2CHCH2)2* that DFT had relaxed. DFT tried 2 of the lowest paths, and a lower one may exist. Moves between sites and conformers are taken to be faster than the step. One calculator jumped between all these structures, which is the likely cause of any warning on its trajectory's energy.", "known_errors": ["Against 15 barriers of small molecules on Ru, Rh, Ir and NiAl, derived from measurements (three are those of functionals that match molecular beams, one of them RPBE), the mean absolute error was 0.41 eV (46% of the mean size) in rev-vdW-DF2, 0.50 (55%) in r²SCAN+rVV10, 0.35 (39%) in optB88-vdW and 0.16 (18%) in RPBE. On average rev-vdW-DF2 put the 7 from the gas 0.56 eV (77%) too low, the 5 splittings on the surface 0.29 eV (31%) too low and the 3 recombinations 0.28 eV (22%) too high. In rev-vdW-DF2, 29 differences between them of over 0.2 eV (0.87 on average) were 58% off, and 86% had the right sign. So rev-vdW-DF2 missed our pass mark (0.2 eV and 25%, with differences under 50% off and 85% right in sign). RPBE met it. Trends between faces are barely tested. No measured case had a halogen, a precursor or a large ligand, or was on Mo or a silicide.", "In all 26 whole reactions that were checked against tabulated enthalpies (of metal halides, carbonyls and RuO₄), all four methods put the way from the gaseous precursor to the film too far uphill, by a mean 1.6 to 1.9 eV a molecule (47% to 57% of the mean size). Their spread doesn't show this error, and how it's shared among the steps is unknown.", "A random 162 steps were searched again on PET-MAD alone, about three times as hard and from another seed. In rev-vdW-DF2 its top was over 0.1 eV lower (about 14% of a typical barrier) in 24, and that much higher in 11. Only 10 of the lower ones were converged saddles that lead to the products, and those were at most 0.5 eV lower.", "As a test of the program alone, VASP made r²SCAN+rVV10 single points on the same structures for 1099 steps of smaller fragments without spin. Its barriers differed from our DFT code's by a mean 0.004 eV (0.6% of their mean size), and by at most 0.03."], "outcome": "The top is a saddle that was converged on DFT's forces, with a negative curvature along its mode. DFT relaxations from its two sides gave the structures before and after it. Those could stop at 0.05 eV/Å, so either may be a shelf and no true minimum.", "top_above_the_reactants_eV": {"rev-vdW-DF2": 0.85, "r²SCAN+rVV10": 0.98, "optB88-vdW": 0.8, "RPBE": 0.78, "range": "0.20 eV, 23% of their mean size (0.18 eV without RPBE)"}, "reaction_energy_eV": {"rev-vdW-DF2": -0.07, "r²SCAN+rVV10": 0.02, "optB88-vdW": -0.21, "RPBE": -0.42, "range": "0.44 eV, 244% of their mean size (0.23 eV without RPBE)", "signs": "too near zero to tell"}, "rates": {"about": "By transition-state theory, at kT/h over the highest in free energy of the top and the two sides, with no tunnelling, diffusion or count of equivalent paths. Where two fragments meet, a constant is per site, and is to be multiplied by both coverages. The adsorbate's atoms vibrate harmonically on a rigid slab, with imaginary modes and those under 50 cm⁻¹ raised to that, which understates the entropy of what is loosely bound.", "°C": [200, 300, 400], "forward": {"rev-vdW-DF2_zero_point_change_to_the_top_eV": 0.02, "rev-vdW-DF2_prefactor_over_the_top_at_300_°C_per_s": "4.3e+12", "log10_rate_constant_per_s": {"rev-vdW-DF2": [3.3, 5.0, 6.1], "r²SCAN+rVV10": [2.0, 3.9, 5.2], "optB88-vdW": [3.9, 5.5, 6.5], "RPBE": [4.2, 5.7, 6.7], "range": [2.2, 1.8, 1.5], "range_without_RPBE": [1.9, 1.6, 1.3]}}, "backward": {"rev-vdW-DF2_zero_point_change_to_the_top_eV": -0.14, "rev-vdW-DF2_prefactor_over_the_top_at_300_°C_per_s": "1.4e+12", "log10_rate_constant_per_s": {"rev-vdW-DF2": [3.8, 5.3, 6.3], "r²SCAN+rVV10": [3.5, 5.0, 6.1], "optB88-vdW": [2.9, 4.5, 5.7], "RPBE": [0.9, 2.9, 4.3], "range": [2.9, 2.4, 2.0], "range_without_RPBE": [0.9, 0.8, 0.6]}}}, "in_rev-vdW-DF2": {"apart": {"Ir(CH2CHCH2)2*": "Ir to 2 Al and 2 Ir; C to 1 Ir (×3)", "H*": "H to 1 Ir", "Ir(CH2CHCH2)*": "Ir to 2 Al and 1 Ir", "CH3CHCH2*": "C to 1 Ir (×2)"}, "along_the_path": {"before": {"eV_against_the_top_on_the_structures_mesh": -0.71, "parting_Ir1–C7_Å": 2.17, "forming_C7–H18_Å": 2.36, "bonded": "Ir to 2 Al and 2 Ir; C to 1 Ir (×2); H to 1 Ir"}, "top": {"eV_against_the_top_on_the_structures_mesh": 0.0, "parting_Ir1–C7_Å": 2.41, "forming_C7–H18_Å": 1.39, "bonded": "Ir to 2 Al and 2 Ir; C to 1 Ir (×2)"}, "after": {"eV_against_the_top_on_the_structures_mesh": -0.45, "parting_Ir1–C7_Å": 3.36, "forming_C7–H18_Å": 1.1, "bonded": "Ir to 2 Al and 2 Ir; C to 1 Ir (×2)"}}, "at_the_top": {"bonds_to_the_slab_Å": {"Ir1–Al(s)": [2.43, 2.51], "Ir1–Ir(s)": [2.81, 2.85], "C2–Ir(s)": [2.2], "C5–Ir(s)": [2.26]}, "own_bonds_Å": {"C2–C5": 1.43, "Ir1–C7": 2.41, "C5–C7": 1.5, "Ir1–C10": 2.18, "Ir1–C13": 2.15, "C10–C13": 1.43, "Ir1–C15": 2.23, "C13–C15": 1.42, "Ir1–H18": 1.75, "C7–H18": 1.39}, "bader_charge_e": -0.83, "bader_charges_e": {"Ir1": -0.57, "C2": -0.16, "C5": -0.08, "C7": -0.1, "C10": -0.1, "C13": -0.07, "C15": -0.1}, "work_function_eV": {"clean": 5.22, "with_it": 4.17}, "d_band_centre_of_the_bonded_atoms_when_clean_eV": -1.69, "largest_move_of_a_slab_atom_Å": 0.24, "wavenumbers_cm-1": "763i 35 63 94 108 113 117 146 170 241 291 333 360 378 410 423 511 555 680 747 765 786 811 890 898 905 922 926 938 974 990 1021 1094 1165 1171 1174 1193 1337 1373 1393 1436 1451 1463 1636 2944 2973 3012 3020 3022 3046 3053 3058 3101 3115", "structure_Å": "Ir1 0.00 0.00 1.71; C2 4.37 1.27 2.04; H3 4.95 2.17 2.24; H4 4.84 0.34 2.38; C5 2.94 1.37 2.15; H6 2.53 2.36 2.37; C7 2.16 0.26 2.77; H8 2.80 -0.59 3.07; H9 1.60 0.59 3.65; C10 -0.57 -1.13 3.49; H11 -0.84 -2.17 3.34; H12 0.16 -0.96 4.29; C13 -1.55 -0.11 3.20; H14 -2.53 -0.38 2.80; C15 -1.11 1.24 3.20; H16 -1.78 2.02 2.84; H17 -0.34 1.57 3.90; H18 1.64 -0.61 1.82; Al(s) 0.96 1.41 -0.13; Al(s) -0.94 -1.36 -0.06; Ir(s) -1.68 1.22 -0.19; Ir(s) 1.75 -1.21 -0.19; Ir(s) 3.57 1.27 -0.01"}}, "doubts": ["Some of these results are doubtful; see the notes after them."], "notes_on_the_results": {"doubts": ["Ir(CH2CHCH2)2* is 0.10 eV higher in rev-vdW-DF2 in the lowest pose found with no bond past the usual limit."]}, "run_times": ["a search for a fragment's poses with the learned potential PET-MAD (81 atoms): 578 s on 16 vCPUs (AMD EPYC).", "a search for a step's saddles with the learned potential PET-MAD, 2 runs (82 atoms): 1,765 to 2,785 s each on 16 vCPUs (AMD EPYC).", "rev-vdW-DF2 search for a saddle and its ends in our DFT code, with the learned potential PET-MAD choosing the steps, 2 runs (82 atoms): 608 to 765 s each on 16 vCPUs (AMD EPYC, Intel Xeon).", "rev-vdW-DF2 relaxation of a slab in our DFT code (64 atoms): 18 s on 16 vCPUs (AMD EPYC).", "rev-vdW-DF2 single point on a slab in our DFT code, with a search for lower electronic states, 3 runs (64 to 82 atoms): 13 to 192 s each on 16 vCPUs (AMD EPYC).", "r²SCAN+rVV10 single point on a slab in our DFT code, with a search for lower electronic states, 2 runs (64 to 82 atoms): 79 to 102 s each on 16 vCPUs (AMD EPYC).", "optB88-vdW single point on a slab in our DFT code, with a search for lower electronic states, 2 runs (64 to 82 atoms): 30 to 39 s each on 16 vCPUs (AMD EPYC).", "RPBE single point on a slab in our DFT code, with a search for lower electronic states, 2 runs (64 to 82 atoms): 19 to 41 s each on 16 vCPUs (AMD EPYC).", "searches for saddles and their ends with a learned potential, and not DFT (82 atoms): 22 s on one shared H100.", "rev-vdW-DF2 force constants of an adsorbate by finite differences in our DFT code, 3 runs (82 atoms): 552 to 653 s each on 16 vCPUs (Intel Xeon)."]}